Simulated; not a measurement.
{"formula": "C14H9O10S2Yb", "space_group": "P-1", "property": "band gap", "method": {"name": "HSE06, without phonons or spin–orbit coupling", "program": "dft", "known_error": "We have no test on such magnets, and in our tests on 44 magnetic insulators of 3d metals HSE06 missed the measured gap by 0.7 eV on average."}, "notes": ["Spin–orbit coupling, which is left out, splits a partly filled f shell, and may change this gap markedly.", "Coordinates of k are in the reciprocal axes of the conventional cell.", "The remaining notes are on the crystal's structure and ground state.", "r²SCAN binds trivalent Yb too weakly, by about 0.6 eV for each Yb atom beyond its usual error, and divalent YbCl₂ by 0.4, in our tests against measurement. It also puts Yb's filled 4f levels too high, which narrows the gap of a compound of divalent Yb or closes it.", "r²SCAN+rVV10 can choose the wrong magnetic order, or give one to a crystal that really has none."], "caution": "The crystal's structure or ground state is in some doubt; see the notes after the results.", "structure": {"cell": {"a": 7.289, "b": 7.838, "c": 13.235, "alpha": 87.66, "beta": 87.92, "gamma": 85.13}, "sites": [["Yb", "2i", 0.1702, 0.3236, 0.4856], ["H", "2i", 0.0094, 0.3172, 0.2217], ["H", "2i", 0.028, 0.7658, 0.226], ["H", "2i", 0.1662, 0.5998, 0.6129], ["H", "2i", 0.2045, 0.7665, 0.0631], ["H", "2i", 0.2952, 0.6316, 0.9335], ["H", "2i", 0.3546, 0.0104, 0.3999], ["H", "2i", 0.4792, 0.0795, 0.7737], ["H", "2i", 0.461, 0.6306, 0.7682], ["H", "2i", 0.4883, 0.8616, 0.605], ["C", "2i", 0.0074, 0.0408, 0.2327], ["C", "2i", 0.0498, 0.1959, 0.1871], ["C", "2i", 0.0612, 0.8855, 0.1888], ["C", "2i", 0.1479, 0.1963, 0.095], ["C", "2i", 0.161, 0.8865, 0.0975], ["C", "2i", 0.1917, 0.3621, 0.0465], ["C", "2i", 0.2045, 0.0404, 0.0502], ["C", "2i", 0.2917, 0.3579, 0.9469], ["C", "2i", 0.3109, 0.0365, 0.9529], ["C", "2i", 0.3338, 0.5112, 0.8983], ["C", "2i", 0.3459, 0.202, 0.9016], ["C", "2i", 0.4275, 0.511, 0.8053], ["C", "2i", 0.4384, 0.2011, 0.8076], ["C", "2i", 0.4775, 0.3554, 0.7602], ["O", "2i", 0.0234, 0.11, 0.4194], ["O", "2i", 0.0771, 0.54, 0.5793], ["O", "2i", 0.1507, 0.1285, 0.6208], ["O", "2i", 0.146, 0.4971, 0.0872], ["O", "2i", 0.2714, 0.8333, 0.6588], ["O", "2i", 0.3155, 0.4907, 0.3687], ["O", "2i", 0.298, 0.8027, 0.3707], ["O", "2i", 0.3711, 0.9007, 0.9167], ["O", "2i", 0.3823, 0.1269, 0.4134], ["O", "2i", 0.4321, 0.3674, 0.5679], ["S", "2i", 0.1082, 0.9526, 0.6477], ["S", "2i", 0.4162, 0.6454, 0.3622]], "relaxed_in": "r²SCAN+rVV10", "starting_structure": "a measured one from the Crystallography Open Database"}, "values": {"band_gap_eV": 3.31, "gap_type": "indirect", "valence_top_at": "zone-boundary point k = (0.5, 0.5, 0)", "conduction_bottom_at": "Γ", "least_direct_gap_eV": 3.38, "least_direct_gap_at": "zone-boundary point k = (0.5, 0.5, 0)", "band_gap_with_spin_orbit_eV": null}, "ground_state": {"method": "r²SCAN+rVV10", "program": "dft", "energy_above_hull_meV_per_atom": 189, "band_gap_eV": 0.89, "band_gap_with_spin_orbit_eV": 0.87, "magnetic_order": "antiferromagnetic", "kind_of_order_is_decided_in_this_method": false}, "notes_on_the_results": {"notes": ["HSE06 with spin–orbit coupling isn't set up here for magnets. The change that the coupling makes in r²SCAN+rVV10 would leave a gap of 3.29 eV, but what it does to this partly filled shell there needn't hold in HSE06.", "The remaining notes are on the crystal's structure and ground state.", "Its volume ends 5% smaller than in the measured structure from which it began.", "The magnetic order is undecided, since the lowest states are too close to rank with confidence."]}, "run_times": {"this_property": ["HSE06 single point with band energies (72 atoms, 12 k-points, bands at 6 k-points, spin-polarised): 28 min on 32 vCPUs (AMD EPYC)."]}}